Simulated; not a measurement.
{"formula": "LaCe3Th2P6", "space_group": "C2/m", "property": "relaxed structure and formation energy", "method": {"name": "r²SCAN+rVV10", "program": "our DFT code", "known_error": "On compounds with a large volume per atom in our tests, it missed measured formation enthalpies by 0.06 eV per atom and volumes by 1.7% on average. Its competing phases and elements may have used any of our builds. Put on one zero, their energies agreed within 0.13 meV per atom in nine of ten, but about one magnetic run in fifty ended in another state."}, "notes": ["A learned potential took the relaxation's first steps, and DFT finished it. No distortion of lower symmetry was looked for, except any that an order of spins or orbitals brings, so the crystal may be unstable against one.", "The values with spin–orbit coupling rest on a further run, with no atom moved and the spins started along c. All the others leave it out. In our tests on ThN and ThTe, the coupling raised the formation energy by 0.01 eV per atom in our DFT code, but by 0.06 and 0.03 in VASP.", "The hull is built from a list of measured and predicted phases of these elements, in the same method. Most of those were relaxed by a learned potential and then loosely by DFT, which in a few left the potential's cell as it was.", "In our tests the cohesive energies of Th to Cm missed by up to 1 eV per atom.", "The states at the Fermi level are averaged over about 0.1 eV.", "A label such as Ce1 counts that element's sites, in the structure's order.", "The formation energy is relative to double hcp La, fcc Ce, fcc Th and black P (measured enthalpies usually start from red P or else from white P, which lies higher).", "Our list of phases has no other structure of this formula, so none was compared.", "r²SCAN leaves the 4f electron of trivalent Ce at the Fermi level, which can make an insulator a metal. A partly filled 4f shell has several states in r²SCAN, and a calculation can end in one that is up to 0.1 eV per atom above the lowest.", "Thorium has no stable isotope, so this crystal is radioactive.", "r²SCAN+rVV10 can give a metal moments that are too large, or that the real one lacks, and can choose the wrong order.", "The moment on Ce is the spin alone, without the orbital moment, which opposes the spin and is usually larger."], "caution": "Some of these results are doubtful; see the notes after them.", "structure": {"cell": {"a": 7.245, "b": 12.548, "c": 7.239, "beta": 109.48}, "sites": [["La", "2a", 0, 0, 0], ["Ce", "2d", 0, 0.5, 0.5], ["Ce", "4h", 0, 0.1653, 0.5], ["Th", "4g", 0, 0.333, 0], ["P", "4i", 0.2571, 0, 0.7522], ["P", "8j", 0.2473, 0.3302, 0.7515]], "relaxed_in": "r²SCAN+rVV10", "before_relaxation": {"source": "a calculated one from the Alexandria database", "space_group": "C2/m", "cell": {"a": 7.175, "b": 12.423, "c": 7.168, "beta": 109.49}, "sites": [["La", "2a", 0, 0, 0], ["Ce", "2d", 0, 0.5, 0.5], ["Ce", "4h", 0, 0.1654, 0.5], ["Th", "4g", 0, 0.333, 0], ["P", "4i", 0.2537, 0, 0.7452], ["P", "8j", 0.2455, 0.3307, 0.7445]]}}, "values": {"formation_energy_eV_per_atom": -1.771, "energy_above_hull_meV_per_atom": 2, "cohesive_energy_eV_per_atom": 6.04, "band_gap_eV": 0.0, "states_at_fermi_level_per_eV_per_atom": 0.51, "unenhanced_sommerfeld_coefficient_mJ_per_K2_per_mol_of_atoms": 1.2, "density_g_per_cm3": 6.47, "volume_Å3_per_atom": 25.85, "magnetic_order": "antiferromagnetic", "kind_of_order_is_decided_in_this_method": false, "net_moment_μB_per_formula_unit": 0.0, "formation_energy_with_spin_orbit_eV_per_atom": -1.772, "band_gap_with_spin_orbit_eV": 0.0, "states_at_fermi_level_with_spin_orbit_per_eV_per_atom": 0.54, "dimensions_of_bonding": 3, "is_polar": false, "nearest_neighbours_Å": {"Ce–P": 2.93, "Th–P": 2.93, "La–P": 2.99}, "neighbours": {"La": "6 P at 2.99 Å [LaP₆ octahedron]", "Ce1": "6 P (2 at 2.93 and 4 at 2.98 Å) [CeP₆ octahedron]", "Ce2": "6 P (2 at 2.94, 2 at 2.97 and 2 at 2.98 Å) [CeP₆ octahedron]", "Th": "6 P at 2.93 Å [ThP₆ octahedron]", "P1": "3 Ce (1 at 2.93 and 2 at 2.97 Å), 2 Th at 2.93 Å and 1 La at 2.99 Å", "P2": "2 Th at 2.93 Å, 3 Ce (1 at 2.94 and 2 at 2.98 Å) and 1 La at 2.99 Å"}, "lowest_mixture_of_other_formulas": [{"formula": "Ce2ThP3", "space_group": "Pnma", "share_of_atoms": 0.75, "formation_energy_eV_per_atom": -1.755, "structure_is_from": "Alexandria"}, {"formula": "La2ThP3", "space_group": "Fddd", "share_of_atoms": 0.25, "formation_energy_eV_per_atom": -1.824, "structure_is_from": "Alexandria"}], "energy_above_that_mixture_meV_per_atom": 2}, "notes_on_the_results": {"notes": ["Through its 6 P, La shares edges with 6 Ce and 6 Th, and corners with 6 Ce. Through its 6 P, each Ce shares edges with 2 La, 6 Ce and 4 Th, and corners with 2 La and 4 Th. Through its 6 P, Th shares edges with 3 La, 6 Ce and 3 Th, and corners with 6 Ce.", "The magnetic order is undecided, since the lowest states are too close to rank with confidence."]}, "run_times": {"relaxation_and_ground_state": ["The learned potential PET-MAD, first guess at the structure, which DFT may not use (12 atoms): 15 s on 4 vCPUs (AMD EPYC).", "Our DFT code, r²SCAN+rVV10 single point (12 atoms, 32 k-points, spin-polarised): 39 s on 4 vCPUs (Intel Xeon).", "Our DFT code, r²SCAN+rVV10 single point, 6 runs: from 14 s (12 atoms, 160 k-points, light settings) to 2.7 min (24 atoms, 90 k-points, spin-polarised, light settings) on 16 vCPUs (Intel Xeon), summing to 8.0 min.", "Our DFT code, r²SCAN+rVV10 relaxation (12 atoms, 135 k-points, spin-polarised, 6 steps): 5.2 min on 16 vCPUs (Intel Xeon).", "Our DFT code, r²SCAN+rVV10 single point, 15 runs (spin-polarised): from 71 s to 5.3 min (both of those: 12 atoms, 160 k-points, light settings) on 16 vCPUs, summing to 43 min.", "Our DFT code, r²SCAN+rVV10 single point with band energies (24 atoms, 144 k-points, bands at 229 k-points, spin-polarised): 5.0 min on 16 vCPUs (Intel Xeon).", "Our DFT code, r²SCAN+rVV10 single point with density of states (24 atoms, 32 k-points, 256-point k-mesh for the density of states, spin-polarised): 1.9 min on 16 vCPUs (Intel Xeon).", "Our DFT code, r²SCAN+rVV10+SOC single point with density of states (24 atoms, 32 k-points, 256-point k-mesh for the density of states): 5.8 min on 16 vCPUs (Intel Xeon).", "Together these used 18 vCPU-hours."]}}